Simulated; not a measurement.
{"series": "A free film of HfO2 with faces that come from the fluorite cube's {110}, 8 layers of cations thick, at its crystal's own lattice, with 1 × (3 O replaced by 2 N) on each face of the cell", "what_changes": "the phase and its face", "about": "These values are gathered from the members' own records, and the series may have further members that aren't given here. A pair of members is compared in the methods that have both. The methods disagree on it if two put it in opposite orders, each by more than any stated margin, and it's otherwise too close to tell if one is within that margin. Signs are counted likewise. A percentage is null where the mean size is within the margin. Agreement between methods doesn't show that they're right.", "quantities": [{"quantity": "the mean surface energy of its two faces, against free NH3 and H2O at 0 K, in J/m²", "methods_and_checks": ["Single points, in VASP unless another code is named, on r²SCAN+rVV10 structures that the learned potential PET-MAD searched, at 0 K with static nuclei. One-shot HSE06 is HSE06's energy and levels on r²SCAN+rVV10's orbitals, without self-consistency. It hasn't been checked against measurements. A search with twice the effort, from another seed, found a lower form, by over 0.02 J/m², in 3 of 34 films with an ending or moved ions that keep their phase. The largest gain was 0.09 J/m², or 8% of their mean surface energy. The records give the forms so found, but a film with no such start may have missed as much."], "members": [{"member": "monoclinic (P2₁/c), (-101)", "r²SCAN+rVV10": 3.996, "r²SCAN": 3.706, "PBEsol": 3.351, "LDA": 3.77, "one-shot HSE06": 3.316, "HSE06": 3.309}, {"member": "monoclinic (P2₁/c), (011)", "r²SCAN+rVV10": 4.137, "r²SCAN": 3.86, "PBEsol": 3.508, "LDA": 3.887, "one-shot HSE06": 3.513, "HSE06": 3.504}, {"member": "monoclinic (P2₁/c), (110)", "r²SCAN+rVV10": 4.081, "r²SCAN": 3.802, "PBEsol": 3.483, "LDA": 3.852, "one-shot HSE06": 3.466, "HSE06": 3.459}, {"member": "polar orthorhombic (Pca2₁), (011)", "note": "Its faces have over 11 μC/cm² of uncancelled charge. The bare film that its change counts from is only metastable, 0.36 J/m² over one that has left the phase, in r²SCAN+rVV10."}, {"member": "polar orthorhombic (Pca2₁), (101)", "note": "It has left its phase, as it was cut. The bare film that its change counts from is only metastable, 0.27 J/m² over one that has left the phase, in r²SCAN+rVV10."}, {"member": "polar orthorhombic (Pca2₁), (110)", "r²SCAN+rVV10": 4.134, "r²SCAN": 3.837, "PBEsol": 3.504, "LDA": 3.886, "one-shot HSE06": 3.489, "HSE06": 3.481}, {"member": "tetragonal (P4₂/nmc), (100)", "note": "A film that we count as having left this phase is 0.19 J/m² lower in r²SCAN+rVV10. Any faces with which it leaves its phase are passed over, so its faces needn't be those that it has at other thicknesses.", "r²SCAN+rVV10": 3.907, "r²SCAN": 3.59, "PBEsol": 3.25, "LDA": 3.681, "one-shot HSE06": 3.216, "HSE06": 3.209}, {"member": "tetragonal (P4₂/nmc), (112)", "note": "A film that we count as having left this phase is 0.19 J/m² lower in r²SCAN+rVV10. Any faces with which it leaves its phase are passed over, so its faces needn't be those that it has at other thicknesses. The bare film that its change counts from is only metastable, 0.30 J/m² over one that has left the phase, in r²SCAN+rVV10.", "r²SCAN+rVV10": 3.997, "r²SCAN": 3.692, "PBEsol": 3.376, "LDA": 3.785, "one-shot HSE06": 3.348, "HSE06": 3.343}], "agreement": {"margin": 0.02, "all methods": {"on_each_member's_sign": {"agree": 6, "disagree": 0}, "on_each_pair's_order": {"agree": 13, "disagree": 0, "too_close_to_tell": 2}}, "r²SCAN against r²SCAN+rVV10": {"on_each_member's_sign": {"agree": 6, "disagree": 0}, "on_each_pair's_order": {"agree": 13, "disagree": 0, "too_close_to_tell": 2}, "mean_difference": -0.294, "mean_absolute_difference_as_percent_of_the_mean_size": 7.3, "mean_absolute_difference_in_changes_between_members_as_percent_of_their_mean_size": 17.3}, "PBEsol against r²SCAN+rVV10": {"on_each_member's_sign": {"agree": 6, "disagree": 0}, "on_each_pair's_order": {"agree": 13, "disagree": 0, "too_close_to_tell": 2}, "mean_difference": -0.63, "mean_absolute_difference_as_percent_of_the_mean_size": 15.6, "mean_absolute_difference_in_changes_between_members_as_percent_of_their_mean_size": 22.3}, "LDA against r²SCAN+rVV10": {"on_each_member's_sign": {"agree": 6, "disagree": 0}, "on_each_pair's_order": {"agree": 13, "disagree": 0, "too_close_to_tell": 2}, "mean_difference": -0.232, "mean_absolute_difference_as_percent_of_the_mean_size": 5.7, "mean_absolute_difference_in_changes_between_members_as_percent_of_their_mean_size": 15.7}, "one-shot HSE06 against r²SCAN+rVV10": {"on_each_member's_sign": {"agree": 6, "disagree": 0}, "on_each_pair's_order": {"agree": 13, "disagree": 0, "too_close_to_tell": 2}, "mean_difference": -0.651, "mean_absolute_difference_as_percent_of_the_mean_size": 16.1, "mean_absolute_difference_in_changes_between_members_as_percent_of_their_mean_size": 33.5}, "HSE06 against r²SCAN+rVV10": {"on_each_member's_sign": {"agree": 6, "disagree": 0}, "on_each_pair's_order": {"agree": 13, "disagree": 0, "too_close_to_tell": 2}, "mean_difference": -0.658, "mean_absolute_difference_as_percent_of_the_mean_size": 16.3, "mean_absolute_difference_in_changes_between_members_as_percent_of_their_mean_size": 32.9}}}, {"quantity": "the film's energy over the compound's usual crystal, against free NH3 and H2O at 0 K, in meV per cation", "methods_and_checks": ["Single points, in VASP unless another code is named, on r²SCAN+rVV10 structures that the learned potential PET-MAD searched, at 0 K with static nuclei. One-shot HSE06 is HSE06's energy and levels on r²SCAN+rVV10's orbitals, without self-consistency. It hasn't been checked against measurements. A search with twice the effort, from another seed, found a lower form, by over 0.02 J/m², in 3 of 34 films with an ending or moved ions that keep their phase. The largest gain was 0.09 J/m², or 8% of their mean surface energy. The records give the forms so found, but a film with no such start may have missed as much."], "members": [{"member": "monoclinic (P2₁/c), (-101)", "r²SCAN+rVV10": 1081.6, "r²SCAN": 1002.9, "PBEsol": 906.9, "LDA": 1020.2, "one-shot HSE06": 897.4, "HSE06": 895.5}, {"member": "monoclinic (P2₁/c), (011)", "r²SCAN+rVV10": 1203.1, "r²SCAN": 1122.4, "PBEsol": 1020.0, "LDA": 1130.3, "one-shot HSE06": 1021.7, "HSE06": 1018.9}, {"member": "monoclinic (P2₁/c), (110)", "r²SCAN+rVV10": 1205.9, "r²SCAN": 1123.5, "PBEsol": 1029.0, "LDA": 1138.3, "one-shot HSE06": 1024.1, "HSE06": 1022.2}, {"member": "polar orthorhombic (Pca2₁), (011)", "note": "Its faces have over 11 μC/cm² of uncancelled charge. The bare film that its change counts from is only metastable, 0.36 J/m² over one that has left the phase, in r²SCAN+rVV10.", "r²SCAN+rVV10": 1200.1, "r²SCAN": 1124.8, "PBEsol": 1026.2, "LDA": 1141.6, "one-shot HSE06": 1025.2, "HSE06": 1023.2}, {"member": "polar orthorhombic (Pca2₁), (101)", "note": "It has left its phase, as it was cut. The bare film that its change counts from is only metastable, 0.27 J/m² over one that has left the phase, in r²SCAN+rVV10.", "r²SCAN+rVV10": 1224.8, "r²SCAN": 1143.1, "PBEsol": 1052.7, "LDA": 1178.7, "one-shot HSE06": 1038.9, "HSE06": 1036.6}, {"member": "polar orthorhombic (Pca2₁), (110)", "r²SCAN+rVV10": 1221.4, "r²SCAN": 1153.9, "PBEsol": 1057.5, "LDA": 1154.7, "one-shot HSE06": 1065.1, "HSE06": 1063.2}, {"member": "tetragonal (P4₂/nmc), (100)", "note": "A film that we count as having left this phase is 0.19 J/m² lower in r²SCAN+rVV10. Any faces with which it leaves its phase are passed over, so its faces needn't be those that it has at other thicknesses.", "r²SCAN+rVV10": 1248.7, "r²SCAN": 1177.6, "PBEsol": 1067.3, "LDA": 1170.6, "one-shot HSE06": 1078.2, "HSE06": 1075.3}, {"member": "tetragonal (P4₂/nmc), (112)", "note": "A film that we count as having left this phase is 0.19 J/m² lower in r²SCAN+rVV10. Any faces with which it leaves its phase are passed over, so its faces needn't be those that it has at other thicknesses. The bare film that its change counts from is only metastable, 0.30 J/m² over one that has left the phase, in r²SCAN+rVV10.", "r²SCAN+rVV10": 1261.9, "r²SCAN": 1194.9, "PBEsol": 1092.6, "LDA": 1188.4, "one-shot HSE06": 1105.3, "HSE06": 1103.2}], "agreement": {"margin": 3.0, "all methods": {"on_each_member's_sign": {"agree": 8, "disagree": 0}, "on_each_pair's_order": {"agree": 23, "disagree": 3, "too_close_to_tell": 2}}, "r²SCAN against r²SCAN+rVV10": {"on_each_member's_sign": {"agree": 8, "disagree": 0}, "on_each_pair's_order": {"agree": 24, "disagree": 1, "too_close_to_tell": 3}, "mean_difference": -75.5, "mean_absolute_difference_as_percent_of_the_mean_size": 6.3, "mean_absolute_difference_in_changes_between_members_as_percent_of_their_mean_size": 13.3}, "PBEsol against r²SCAN+rVV10": {"on_each_member's_sign": {"agree": 8, "disagree": 0}, "on_each_pair's_order": {"agree": 24, "disagree": 1, "too_close_to_tell": 3}, "mean_difference": -174.0, "mean_absolute_difference_as_percent_of_the_mean_size": 14.5, "mean_absolute_difference_in_changes_between_members_as_percent_of_their_mean_size": 13.2}, "LDA against r²SCAN+rVV10": {"on_each_member's_sign": {"agree": 8, "disagree": 0}, "on_each_pair's_order": {"agree": 24, "disagree": 2, "too_close_to_tell": 2}, "mean_difference": -65.6, "mean_absolute_difference_as_percent_of_the_mean_size": 5.4, "mean_absolute_difference_in_changes_between_members_as_percent_of_their_mean_size": 21.1}, "one-shot HSE06 against r²SCAN+rVV10": {"on_each_member's_sign": {"agree": 8, "disagree": 0}, "on_each_pair's_order": {"agree": 24, "disagree": 1, "too_close_to_tell": 3}, "mean_difference": -174.0, "mean_absolute_difference_as_percent_of_the_mean_size": 14.4, "mean_absolute_difference_in_changes_between_members_as_percent_of_their_mean_size": 24.3}, "HSE06 against r²SCAN+rVV10": {"on_each_member's_sign": {"agree": 8, "disagree": 0}, "on_each_pair's_order": {"agree": 24, "disagree": 1, "too_close_to_tell": 3}, "mean_difference": -176.0, "mean_absolute_difference_as_percent_of_the_mean_size": 14.6, "mean_absolute_difference_in_changes_between_members_as_percent_of_their_mean_size": 24.4}}}, {"quantity": "the film's gap, in eV", "methods_and_checks": ["Single points, in VASP unless another code is named, on r²SCAN+rVV10 structures that the learned potential PET-MAD searched, at 0 K with static nuclei. One-shot HSE06 is HSE06's energy and levels on r²SCAN+rVV10's orbitals, without self-consistency. The crystals' ionisation energies in HSE06, one-shot or self-consistent, against 9 from photoemission on oxides and GaN: 7% off on average (our mark is 10%), and 3 are too large in size; the changes between them are 71% off (mark 50%), and 24 of 27 go the right way. This missed our marks. A search with twice the effort, from another seed, found a lower form, by over 0.02 J/m², in 3 of 34 films with an ending or moved ions that keep their phase. The largest gain was 0.09 J/m², or 8% of their mean surface energy. The records give the forms so found, but a film with no such start may have missed as much. One-shot gaps are wider than self-consistent ones by 10% in TiO2, 32% in CeO2, and within 5% of them in our other compounds that had both."], "members": [{"member": "monoclinic (P2₁/c), (-101)", "r²SCAN+rVV10": 4.19, "one-shot HSE06": 5.25, "HSE06": 5.19}, {"member": "monoclinic (P2₁/c), (011)", "r²SCAN+rVV10": 3.77, "one-shot HSE06": 4.65, "HSE06": 4.53}, {"member": "monoclinic (P2₁/c), (110)", "r²SCAN+rVV10": 3.75, "one-shot HSE06": 4.54, "HSE06": 4.46}, {"member": "polar orthorhombic (Pca2₁), (011)", "note": "Its faces have over 11 μC/cm² of uncancelled charge. The bare film that its change counts from is only metastable, 0.36 J/m² over one that has left the phase, in r²SCAN+rVV10.", "r²SCAN+rVV10": 2.63, "one-shot HSE06": 3.56, "HSE06": 3.46}, {"member": "polar orthorhombic (Pca2₁), (101)", "note": "It has left its phase, as it was cut. The bare film that its change counts from is only metastable, 0.27 J/m² over one that has left the phase, in r²SCAN+rVV10.", "r²SCAN+rVV10": 4.01, "one-shot HSE06": 4.86, "HSE06": 4.74}, {"member": "polar orthorhombic (Pca2₁), (110)", "r²SCAN+rVV10": 3.77, "one-shot HSE06": 4.65, "HSE06": 4.54}, {"member": "tetragonal (P4₂/nmc), (100)", "note": "A film that we count as having left this phase is 0.19 J/m² lower in r²SCAN+rVV10. Any faces with which it leaves its phase are passed over, so its faces needn't be those that it has at other thicknesses.", "r²SCAN+rVV10": 3.75, "one-shot HSE06": 4.68, "HSE06": 4.6}, {"member": "tetragonal (P4₂/nmc), (112)", "note": "A film that we count as having left this phase is 0.19 J/m² lower in r²SCAN+rVV10. Any faces with which it leaves its phase are passed over, so its faces needn't be those that it has at other thicknesses. The bare film that its change counts from is only metastable, 0.30 J/m² over one that has left the phase, in r²SCAN+rVV10.", "r²SCAN+rVV10": 3.94, "one-shot HSE06": 4.71, "HSE06": 4.62}], "agreement": {"margin": 0.05, "all methods": {"on_each_member's_sign": {"agree": 8, "disagree": 0}, "on_each_pair's_order": {"agree": 21, "disagree": 0, "too_close_to_tell": 7}}, "one-shot HSE06 against r²SCAN+rVV10": {"on_each_member's_sign": {"agree": 8, "disagree": 0}, "on_each_pair's_order": {"agree": 21, "disagree": 0, "too_close_to_tell": 7}, "mean_difference": 0.886, "mean_absolute_difference_as_percent_of_the_mean_size": 23.8, "mean_absolute_difference_in_changes_between_members_as_percent_of_their_mean_size": 23.2}, "HSE06 against r²SCAN+rVV10": {"on_each_member's_sign": {"agree": 8, "disagree": 0}, "on_each_pair's_order": {"agree": 21, "disagree": 0, "too_close_to_tell": 7}, "mean_difference": 0.791, "mean_absolute_difference_as_percent_of_the_mean_size": 21.2, "mean_absolute_difference_in_changes_between_members_as_percent_of_their_mean_size": 25.4}}}, {"quantity": "the crystal's ionisation energy through the film's faces, as their mean, in eV", "methods_and_checks": ["Single points, in VASP unless another code is named, on r²SCAN+rVV10 structures that the learned potential PET-MAD searched, at 0 K with static nuclei. One-shot HSE06 is HSE06's energy and levels on r²SCAN+rVV10's orbitals, without self-consistency. The crystals' ionisation energies in HSE06, one-shot or self-consistent, against 9 from photoemission on oxides and GaN: 7% off on average (our mark is 10%), and 3 are too large in size; the changes between them are 71% off (mark 50%), and 24 of 27 go the right way. This missed our marks. A search with twice the effort, from another seed, found a lower form, by over 0.02 J/m², in 3 of 34 films with an ending or moved ions that keep their phase. The largest gain was 0.09 J/m², or 8% of their mean surface energy. The records give the forms so found, but a film with no such start may have missed as much. One-shot gaps are wider than self-consistent ones by 10% in TiO2, 32% in CeO2, and within 5% of them in our other compounds that had both."], "members": [{"member": "monoclinic (P2₁/c), (-101)", "r²SCAN+rVV10": 7.02, "one-shot HSE06": 7.76, "HSE06": 7.71}, {"member": "monoclinic (P2₁/c), (011)", "r²SCAN+rVV10": 5.35, "one-shot HSE06": 6.08, "HSE06": 5.92}, {"member": "monoclinic (P2₁/c), (110)", "r²SCAN+rVV10": 6.26, "one-shot HSE06": 7.0, "HSE06": 6.89}, {"member": "polar orthorhombic (Pca2₁), (011)", "note": "Its faces have over 11 μC/cm² of uncancelled charge. The bare film that its change counts from is only metastable, 0.36 J/m² over one that has left the phase, in r²SCAN+rVV10."}, {"member": "polar orthorhombic (Pca2₁), (101)", "note": "It has left its phase, as it was cut. The bare film that its change counts from is only metastable, 0.27 J/m² over one that has left the phase, in r²SCAN+rVV10."}, {"member": "polar orthorhombic (Pca2₁), (110)", "r²SCAN+rVV10": 6.11, "one-shot HSE06": 6.87, "HSE06": 6.75}, {"member": "tetragonal (P4₂/nmc), (100)", "note": "A film that we count as having left this phase is 0.19 J/m² lower in r²SCAN+rVV10. Any faces with which it leaves its phase are passed over, so its faces needn't be those that it has at other thicknesses.", "r²SCAN+rVV10": 6.44, "one-shot HSE06": 7.15, "HSE06": 7.06}, {"member": "tetragonal (P4₂/nmc), (112)", "note": "A film that we count as having left this phase is 0.19 J/m² lower in r²SCAN+rVV10. Any faces with which it leaves its phase are passed over, so its faces needn't be those that it has at other thicknesses. The bare film that its change counts from is only metastable, 0.30 J/m² over one that has left the phase, in r²SCAN+rVV10.", "r²SCAN+rVV10": 6.32, "one-shot HSE06": 7.03, "HSE06": 6.93}], "agreement": {"margin": 0.05, "all methods": {"on_each_member's_sign": {"agree": 6, "disagree": 0}, "on_each_pair's_order": {"agree": 14, "disagree": 0, "too_close_to_tell": 1}}, "one-shot HSE06 against r²SCAN+rVV10": {"on_each_member's_sign": {"agree": 6, "disagree": 0}, "on_each_pair's_order": {"agree": 14, "disagree": 0, "too_close_to_tell": 1}, "mean_difference": 0.732, "mean_absolute_difference_as_percent_of_the_mean_size": 11.7, "mean_absolute_difference_in_changes_between_members_as_percent_of_their_mean_size": 3.7}, "HSE06 against r²SCAN+rVV10": {"on_each_member's_sign": {"agree": 6, "disagree": 0}, "on_each_pair's_order": {"agree": 14, "disagree": 0, "too_close_to_tell": 1}, "mean_difference": 0.627, "mean_absolute_difference_as_percent_of_the_mean_size": 10.0, "mean_absolute_difference_in_changes_between_members_as_percent_of_their_mean_size": 7.4}}}, {"quantity": "the energy of the change from the bare film, against free NH3 and H2O at 0 K, in eV for each (3 O replaced by 2 N)", "methods_and_checks": ["Single points, in VASP unless another code is named, on r²SCAN+rVV10 structures that the learned potential PET-MAD searched, at 0 K with static nuclei. One-shot HSE06 is HSE06's energy and levels on r²SCAN+rVV10's orbitals, without self-consistency. It hasn't been checked against measurements. A search with twice the effort, from another seed, found a lower form, by over 0.02 J/m², in 3 of 34 films with an ending or moved ions that keep their phase. The largest gain was 0.09 J/m², or 8% of their mean surface energy. The records give the forms so found, but a film with no such start may have missed as much."], "members": [{"member": "monoclinic (P2₁/c), (-101)", "r²SCAN+rVV10": 4.646, "r²SCAN": 4.525, "PBEsol": 4.018, "LDA": 4.451, "one-shot HSE06": 3.991, "HSE06": 3.987}, {"member": "monoclinic (P2₁/c), (011)", "r²SCAN+rVV10": 5.01, "r²SCAN": 4.903, "PBEsol": 4.358, "LDA": 4.78, "one-shot HSE06": 4.418, "HSE06": 4.406}, {"member": "monoclinic (P2₁/c), (110)", "r²SCAN+rVV10": 5.155, "r²SCAN": 5.058, "PBEsol": 4.615, "LDA": 5.043, "one-shot HSE06": 4.61, "HSE06": 4.609}, {"member": "polar orthorhombic (Pca2₁), (011)", "note": "Its faces have over 11 μC/cm² of uncancelled charge. The bare film that its change counts from is only metastable, 0.36 J/m² over one that has left the phase, in r²SCAN+rVV10.", "r²SCAN+rVV10": 4.245, "r²SCAN": 4.129, "PBEsol": 3.666, "LDA": 4.155, "one-shot HSE06": 3.615, "HSE06": 3.612}, {"member": "polar orthorhombic (Pca2₁), (101)", "note": "It has left its phase, as it was cut. The bare film that its change counts from is only metastable, 0.27 J/m² over one that has left the phase, in r²SCAN+rVV10.", "r²SCAN+rVV10": 4.057, "r²SCAN": 3.885, "PBEsol": 3.467, "LDA": 4.029, "one-shot HSE06": 3.349, "HSE06": 3.344}, {"member": "polar orthorhombic (Pca2₁), (110)", "r²SCAN+rVV10": 4.691, "r²SCAN": 4.587, "PBEsol": 4.149, "LDA": 4.583, "one-shot HSE06": 4.138, "HSE06": 4.135}, {"member": "tetragonal (P4₂/nmc), (112)", "note": "A film that we count as having left this phase is 0.19 J/m² lower in r²SCAN+rVV10. Any faces with which it leaves its phase are passed over, so its faces needn't be those that it has at other thicknesses. The bare film that its change counts from is only metastable, 0.30 J/m² over one that has left the phase, in r²SCAN+rVV10.", "r²SCAN+rVV10": 4.335, "r²SCAN": 4.216, "PBEsol": 3.796, "LDA": 4.249, "one-shot HSE06": 3.756, "HSE06": 3.758}], "agreement": {"margin": 0.03, "all methods": {"on_each_member's_sign": {"agree": 7, "disagree": 0}, "on_each_pair's_order": {"agree": 21, "disagree": 0}}, "r²SCAN against r²SCAN+rVV10": {"on_each_member's_sign": {"agree": 7, "disagree": 0}, "on_each_pair's_order": {"agree": 21, "disagree": 0}, "mean_difference": -0.119, "mean_absolute_difference_as_percent_of_the_mean_size": 2.6, "mean_absolute_difference_in_changes_between_members_as_percent_of_their_mean_size": 5.2}, "PBEsol against r²SCAN+rVV10": {"on_each_member's_sign": {"agree": 7, "disagree": 0}, "on_each_pair's_order": {"agree": 21, "disagree": 0}, "mean_difference": -0.581, "mean_absolute_difference_as_percent_of_the_mean_size": 12.7, "mean_absolute_difference_in_changes_between_members_as_percent_of_their_mean_size": 10.9}, "LDA against r²SCAN+rVV10": {"on_each_member's_sign": {"agree": 7, "disagree": 0}, "on_each_pair's_order": {"agree": 21, "disagree": 0}, "mean_difference": -0.121, "mean_absolute_difference_as_percent_of_the_mean_size": 2.6, "mean_absolute_difference_in_changes_between_members_as_percent_of_their_mean_size": 16.3}, "one-shot HSE06 against r²SCAN+rVV10": {"on_each_member's_sign": {"agree": 7, "disagree": 0}, "on_each_pair's_order": {"agree": 21, "disagree": 0}, "mean_difference": -0.609, "mean_absolute_difference_as_percent_of_the_mean_size": 13.3, "mean_absolute_difference_in_changes_between_members_as_percent_of_their_mean_size": 14.4}, "HSE06 against r²SCAN+rVV10": {"on_each_member's_sign": {"agree": 7, "disagree": 0}, "on_each_pair's_order": {"agree": 21, "disagree": 0}, "mean_difference": -0.613, "mean_absolute_difference_as_percent_of_the_mean_size": 13.3, "mean_absolute_difference_in_changes_between_members_as_percent_of_their_mean_size": 14.7}}}, {"quantity": "the mean surface stress, in N/m", "methods_and_checks": ["Single points, in VASP unless another code is named, on r²SCAN+rVV10 structures that the learned potential PET-MAD searched, at 0 K with static nuclei. One-shot HSE06 is HSE06's energy and levels on r²SCAN+rVV10's orbitals, without self-consistency. It hasn't been checked against measurements. A search with twice the effort, from another seed, found a lower form, by over 0.02 J/m², in 3 of 34 films with an ending or moved ions that keep their phase. The largest gain was 0.09 J/m², or 8% of their mean surface energy. The records give the forms so found, but a film with no such start may have missed as much."], "members": [{"member": "monoclinic (P2₁/c), (-101)", "r²SCAN+rVV10": -0.09}, {"member": "monoclinic (P2₁/c), (011)", "r²SCAN+rVV10": 0.67}, {"member": "monoclinic (P2₁/c), (110)", "r²SCAN+rVV10": 0.26}, {"member": "polar orthorhombic (Pca2₁), (011)", "note": "Its faces have over 11 μC/cm² of uncancelled charge. The bare film that its change counts from is only metastable, 0.36 J/m² over one that has left the phase, in r²SCAN+rVV10."}, {"member": "polar orthorhombic (Pca2₁), (101)", "note": "It has left its phase, as it was cut. The bare film that its change counts from is only metastable, 0.27 J/m² over one that has left the phase, in r²SCAN+rVV10."}, {"member": "polar orthorhombic (Pca2₁), (110)", "r²SCAN+rVV10": 0.03}, {"member": "tetragonal (P4₂/nmc), (100)", "note": "A film that we count as having left this phase is 0.19 J/m² lower in r²SCAN+rVV10. Any faces with which it leaves its phase are passed over, so its faces needn't be those that it has at other thicknesses.", "r²SCAN+rVV10": 1.05}, {"member": "tetragonal (P4₂/nmc), (112)", "note": "A film that we count as having left this phase is 0.19 J/m² lower in r²SCAN+rVV10. Any faces with which it leaves its phase are passed over, so its faces needn't be those that it has at other thicknesses. The bare film that its change counts from is only metastable, 0.30 J/m² over one that has left the phase, in r²SCAN+rVV10.", "r²SCAN+rVV10": 0.48}]}, {"quantity": "the vacuum's level beside the polarisation's negative face, over that beside its positive one, in eV", "methods_and_checks": ["Single points, in VASP unless another code is named, on r²SCAN+rVV10 structures that the learned potential PET-MAD searched, at 0 K with static nuclei. One-shot HSE06 is HSE06's energy and levels on r²SCAN+rVV10's orbitals, without self-consistency. It hasn't been checked against measurements. A search with twice the effort, from another seed, found a lower form, by over 0.02 J/m², in 3 of 34 films with an ending or moved ions that keep their phase. The largest gain was 0.09 J/m², or 8% of their mean surface energy. The records give the forms so found, but a film with no such start may have missed as much."], "members": [{"member": "polar orthorhombic (Pca2₁), (011)", "note": "Its faces have over 11 μC/cm² of uncancelled charge. The bare film that its change counts from is only metastable, 0.36 J/m² over one that has left the phase, in r²SCAN+rVV10.", "r²SCAN+rVV10": 0.7, "r²SCAN": 0.7, "PBEsol": 0.62, "LDA": 0.61}, {"member": "polar orthorhombic (Pca2₁), (101)", "note": "It has left its phase, as it was cut. The bare film that its change counts from is only metastable, 0.27 J/m² over one that has left the phase, in r²SCAN+rVV10.", "r²SCAN+rVV10": -0.01, "r²SCAN": -0.01, "PBEsol": -0.01, "LDA": -0.01}], "agreement": {"margin": 0.05, "all methods": {"on_each_member's_sign": {"agree": 1, "disagree": 0, "too_close_to_tell": 1}, "on_each_pair's_order": {"agree": 1, "disagree": 0}}, "r²SCAN against r²SCAN+rVV10": {"on_each_member's_sign": {"agree": 1, "disagree": 0, "too_close_to_tell": 1}, "on_each_pair's_order": {"agree": 1, "disagree": 0}, "mean_difference": 0.0, "mean_absolute_difference_as_percent_of_the_mean_size": 0.0, "mean_absolute_difference_in_changes_between_members_as_percent_of_their_mean_size": 0.0}, "PBEsol against r²SCAN+rVV10": {"on_each_member's_sign": {"agree": 1, "disagree": 0, "too_close_to_tell": 1}, "on_each_pair's_order": {"agree": 1, "disagree": 0}, "mean_difference": -0.04, "mean_absolute_difference_as_percent_of_the_mean_size": 11.3, "mean_absolute_difference_in_changes_between_members_as_percent_of_their_mean_size": 11.3}, "LDA against r²SCAN+rVV10": {"on_each_member's_sign": {"agree": 1, "disagree": 0, "too_close_to_tell": 1}, "on_each_pair's_order": {"agree": 1, "disagree": 0}, "mean_difference": -0.045, "mean_absolute_difference_as_percent_of_the_mean_size": 12.7, "mean_absolute_difference_in_changes_between_members_as_percent_of_their_mean_size": 12.7}}}, {"quantity": "the polar shift in the film's middle, as a percentage of the crystal's", "methods_and_checks": ["Single points, in VASP unless another code is named, on r²SCAN+rVV10 structures that the learned potential PET-MAD searched, at 0 K with static nuclei. One-shot HSE06 is HSE06's energy and levels on r²SCAN+rVV10's orbitals, without self-consistency. It hasn't been checked against measurements. A search with twice the effort, from another seed, found a lower form, by over 0.02 J/m², in 3 of 34 films with an ending or moved ions that keep their phase. The largest gain was 0.09 J/m², or 8% of their mean surface energy. The records give the forms so found, but a film with no such start may have missed as much."], "members": [{"member": "polar orthorhombic (Pca2₁), (011)", "note": "Its faces have over 11 μC/cm² of uncancelled charge. The bare film that its change counts from is only metastable, 0.36 J/m² over one that has left the phase, in r²SCAN+rVV10.", "r²SCAN+rVV10": 63.0}, {"member": "polar orthorhombic (Pca2₁), (101)", "note": "It has left its phase, as it was cut. The bare film that its change counts from is only metastable, 0.27 J/m² over one that has left the phase, in r²SCAN+rVV10."}, {"member": "polar orthorhombic (Pca2₁), (110)", "r²SCAN+rVV10": 80.0}]}]}